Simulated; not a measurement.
{"formula": "BaSrAuBi", "space_group": "F-43m", "property": "electronic permittivity and Born charges", "method": {"name": "HSE06 perturbation theory, with the ions held, on the structure from r²SCAN+rVV10", "program": "dft", "known_error": "In our tests of HSE06 on 19 crystals without moments, the electronic permittivity was typically 2% from the measured one, and at worst 35% too low."}, "notes": ["The indices and the reflectance, at normal incidence, hold well below the gap and above the vibrations, and the polarisability is by Clausius and Mossotti's relation.", "The structure's stability wasn't tested in HSE06.", "The values leave out spin–orbit coupling.", "The remaining notes are on the crystal's structure and ground state.", "Without spin–orbit coupling, the gap in r²SCAN+rVV10 of a compound of Pb, Bi or Po can be far wider than the real one, as it is in PbTe and Bi₂Te₃.", "With spin–orbit coupling a gap in r²SCAN+rVV10 is usually too narrow, so it needn't be nearer the real one than the gap without."], "caution": "Some of these results are doubtful; see the notes after them.", "values": {"electronic_permittivity": 19.1, "refractive_index": 4.37, "principal_refractive_indices": [4.368, 4.368, 4.368], "birefringence": 0.0, "reflectance_below_the_gap": 0.394, "electronic_polarisability_Å3_per_formula_unit": 27.3, "electronic_permittivity_tensor": [[19.1, 0, 0], [0, 19.1, 0], [0, 0, 19.1]], "born_charges_e": [{"site": "Ba", "mean": 2.74}, {"site": "Sr", "mean": 2.7}, {"site": "Au", "mean": -1.02}, {"site": "Bi", "mean": -4.42}]}, "structure": {"cell": {"a": 8.105}, "sites": [["Ba", "4a", 0, 0, 0], ["Sr", "4b", 0.5, 0.5, 0.5], ["Au", "4c", 0.25, 0.25, 0.25], ["Bi", "4d", 0.75, 0.75, 0.75]], "relaxed_in": "r²SCAN+rVV10", "starting_structure": "a calculated one from the Alexandria database"}, "ground_state": {"method": "r²SCAN+rVV10", "program": "dft", "energy_above_hull_meV_per_atom": 44, "magnetic_order": "none"}, "notes_on_the_results": {"notes": ["Where the gap without exact exchange is narrow or closed, as it is here, HSE06's electronic permittivity can be far off."]}, "run_times": {"this_property": ["HSE06 single point (4 atoms, 4×4×4 k-mesh): 5 s on 16 vCPUs (AMD EPYC).", "HSE06 DFPT permittivity and Born charges with their ground state (4 atoms, 4×4×4 k-mesh, 10×10×10 k-mesh for the field's response in a reduced basis, 12×12×12 k-mesh for the sum of the electric susceptibility, 3×3×3 k-mesh for the exact exchange in that response): 2.1 min on 16 vCPUs (AMD EPYC).", "Together these used 36 vCPU-minutes."]}}